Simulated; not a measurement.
{"series": "A surface atom takes its neighbour's end group and leaves with two (the earlier steps: 1 × Br₂; the group that moves: Br)", "what_changes": "the surface and its site", "about": "These values are gathered from the members' own records, and the series may have further members that aren't given here. A pair of members is compared in the methods that have both. The methods disagree on it if two put it in opposite orders, each by more than any stated margin, and it's otherwise too close to tell if one is within that margin. Signs are counted likewise. A percentage is null where the mean size is within the margin. Agreement between methods doesn't show that they're right.", "quantities": [{"quantity": "the largest rise on the whole way from the reactants to the products, any desorption included, in eV", "methods_and_checks": ["Plane-wave PAW DFT on slabs in the DFT code, with no zero-point terms. A learned potential proposed the structures, r²SCAN+rVV10 converged them, and any other method is a single point on those. Against seven measured activation energies of eliminations from silanes, halodisilanes and germanes in the gas, r²SCAN+rVV10 with zero-point terms was off by 0.18 eV on average (8%), and missed our mark on the changes between like reactions (0.28 eV off, or about 100% of their mean size). On those molecules ωB97M-V (7%) and CCSD(T) (5%) met our marks. Taking SiF₂, SiCl₂, GeCl₂ or GeBr₂ out of a whole dimer on a perfect (100) terrace needed about twice the energy that their measured desorption temperatures imply (2.1 eV or 93% more, for an assumed prefactor of 10¹⁴ per second), which missed our mark, so a real face probably loses them by another route. RPBE has no dispersion term, so can put a state that dispersion binds, as it does a large adsorbed molecule, far too high. The methods' agreement is therefore also counted without it."], "members": [{"member": "bare Ge(100), with buckled dimers (p(2×2)); Ge", "note": "Its own record lists a doubt.", "r²SCAN+rVV10": 3.99, "HSE06-D3(BJ)": 4.34, "rev-vdW-DF2": 3.08, "RPBE": 2.42}, {"member": "bare Si(100), with buckled dimers (p(2×2)); Si", "note": "Its own record lists a doubt.", "r²SCAN+rVV10": 5.48, "HSE06-D3(BJ)": 5.94, "rev-vdW-DF2": 4.82, "RPBE": 4.22}], "agreement": {"margin": 0.03, "all methods but RPBE": {"on_each_member's_sign": {"agree": 2, "disagree": 0}, "on_each_pair's_order": {"agree": 1, "disagree": 0}}, "all methods": {"on_each_member's_sign": {"agree": 2, "disagree": 0}, "on_each_pair's_order": {"agree": 1, "disagree": 0}}, "HSE06-D3(BJ) against r²SCAN+rVV10": {"on_each_member's_sign": {"agree": 2, "disagree": 0}, "on_each_pair's_order": {"agree": 1, "disagree": 0}, "mean_difference": 0.405, "mean_absolute_difference_as_percent_of_the_mean_size": 8.6, "mean_absolute_difference_in_changes_between_members_as_percent_of_their_mean_size": 7.4}, "rev-vdW-DF2 against r²SCAN+rVV10": {"on_each_member's_sign": {"agree": 2, "disagree": 0}, "on_each_pair's_order": {"agree": 1, "disagree": 0}, "mean_difference": -0.785, "mean_absolute_difference_as_percent_of_the_mean_size": 16.6, "mean_absolute_difference_in_changes_between_members_as_percent_of_their_mean_size": 16.8}, "RPBE against r²SCAN+rVV10": {"on_each_member's_sign": {"agree": 2, "disagree": 0}, "on_each_pair's_order": {"agree": 1, "disagree": 0}, "mean_difference": -1.42, "mean_absolute_difference_as_percent_of_the_mean_size": 29.9, "mean_absolute_difference_in_changes_between_members_as_percent_of_their_mean_size": 20.8}}}, {"quantity": "the reaction energy, in eV", "methods_and_checks": ["Plane-wave PAW DFT on slabs in the DFT code, with no zero-point terms. A learned potential proposed the structures, r²SCAN+rVV10 converged them, and any other method is a single point on those. Against seven measured activation energies of eliminations from silanes, halodisilanes and germanes in the gas, r²SCAN+rVV10 with zero-point terms was off by 0.18 eV on average (8%), and missed our mark on the changes between like reactions (0.28 eV off, or about 100% of their mean size). On those molecules ωB97M-V (7%) and CCSD(T) (5%) met our marks. Taking SiF₂, SiCl₂, GeCl₂ or GeBr₂ out of a whole dimer on a perfect (100) terrace needed about twice the energy that their measured desorption temperatures imply (2.1 eV or 93% more, for an assumed prefactor of 10¹⁴ per second), which missed our mark, so a real face probably loses them by another route. RPBE has no dispersion term, so can put a state that dispersion binds, as it does a large adsorbed molecule, far too high. The methods' agreement is therefore also counted without it."], "members": [{"member": "bare Ge(100), with buckled dimers (p(2×2)); Ge", "note": "Its own record lists a doubt.", "r²SCAN+rVV10": 3.99, "HSE06-D3(BJ)": 4.34, "rev-vdW-DF2": 3.08, "RPBE": 2.42}, {"member": "bare Si(100), with buckled dimers (p(2×2)); Si", "note": "Its own record lists a doubt.", "r²SCAN+rVV10": 5.48, "HSE06-D3(BJ)": 5.94, "rev-vdW-DF2": 4.82, "RPBE": 4.22}], "agreement": {"margin": 0.03, "all methods but RPBE": {"on_each_member's_sign": {"agree": 2, "disagree": 0}, "on_each_pair's_order": {"agree": 1, "disagree": 0}}, "all methods": {"on_each_member's_sign": {"agree": 2, "disagree": 0}, "on_each_pair's_order": {"agree": 1, "disagree": 0}}, "HSE06-D3(BJ) against r²SCAN+rVV10": {"on_each_member's_sign": {"agree": 2, "disagree": 0}, "on_each_pair's_order": {"agree": 1, "disagree": 0}, "mean_difference": 0.405, "mean_absolute_difference_as_percent_of_the_mean_size": 8.6, "mean_absolute_difference_in_changes_between_members_as_percent_of_their_mean_size": 7.4}, "rev-vdW-DF2 against r²SCAN+rVV10": {"on_each_member's_sign": {"agree": 2, "disagree": 0}, "on_each_pair's_order": {"agree": 1, "disagree": 0}, "mean_difference": -0.785, "mean_absolute_difference_as_percent_of_the_mean_size": 16.6, "mean_absolute_difference_in_changes_between_members_as_percent_of_their_mean_size": 16.8}, "RPBE against r²SCAN+rVV10": {"on_each_member's_sign": {"agree": 2, "disagree": 0}, "on_each_pair's_order": {"agree": 1, "disagree": 0}, "mean_difference": -1.42, "mean_absolute_difference_as_percent_of_the_mean_size": 29.9, "mean_absolute_difference_in_changes_between_members_as_percent_of_their_mean_size": 20.8}}}]}